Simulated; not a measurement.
{"formula": "RhInGe", "space_group": "P-62m", "property": "orbital make-up of the electronic states", "method": {"name": "r²SCAN, with Löwdin's projections of the states", "program": "our DFT code", "known_error": "In our tests on 61 crystals, our DFT code and VASP agreed within 0.05 eV on a centre and 1 point on a share nine times in ten, but another choice of orbitals often changes a share by 10 to 60% of itself, and typically moves a centre by 0.1 eV, or by 0.3 for an early metal's d and 0.7 for a metal's p."}, "notes": ["Our DFT code projects the states on free atoms' orbitals, made orthogonal by Löwdin's method, and our own script averages over energy, so counts and shares are approximate.", "A shell's centre is the mean energy of the middle 80% of its filled states, over all its element's atoms, and its marks are the means around their 10% and 90% points. Its count includes its share of the bonds, so a formally empty shell has one too.", "Energies are from the Fermi level, and states are counted down to −12 eV, or −17 for In 5s, In 5p, Ge 4s and Ge 4p. A shell may have gaps between its marks, so its centre is a mean and needn't be a level. Weight in a distant band can pull a mark far out, and the centre too.", "Densities of states are of both spins, and are converged to about 5%, except beside narrow peaks and in dips. Those at the Fermi level are averaged over about 0.1 eV, so beside a steep edge they take in its tail.", "The rest of the states lies in shells that aren't named, such as most elements' outer s, or in no orbital, as between the atoms. Most metals' empty p shells aren't projected on, so their neighbours' counts and shares take in part of that weight.", "These states are calculated without spin–orbit coupling, which would split In 5p."], "structure": {"cell": {"a": 6.999, "c": 3.659}, "sites": [["Rh", "1a", 0, 0, 0], ["Rh", "2d", "1/3", "2/3", 0.5], ["In", "3f", 0.3934, 0, 0], ["Ge", "3g", 0.7375, 0, 0.5]], "relaxed_in": "r²SCAN", "starting_structure": "a calculated one from the Alexandria database"}, "values": {"filled_shells": {"Rh 4d": {"electrons_per_atom": 8.4, "centre_eV": -2.82, "lower_mark_eV": -5.0, "upper_mark_eV": -1.2}, "In 5s": {"electrons_per_atom": 1.1, "centre_eV": -6.04, "lower_mark_eV": -9.6, "upper_mark_eV": -2.0}, "In 5p": {"electrons_per_atom": 1.8, "centre_eV": -4.41, "lower_mark_eV": -10.1, "upper_mark_eV": -1.0}, "Ge 4s": {"electrons_per_atom": 1.4, "centre_eV": -8.59, "lower_mark_eV": -11.2, "upper_mark_eV": -2.4}, "Ge 4p": {"electrons_per_atom": 2.6, "centre_eV": -3.92, "lower_mark_eV": -7.7, "upper_mark_eV": -0.8}}, "states_at_the_fermi_level_per_eV_per_atom": 0.39, "mean_states_per_eV_per_atom_in_ranges_from_the_fermi_level": {"−1.5 to 0 eV": 0.52, "−0.3 to 0 eV": 0.47, "0 to 0.3 eV": 0.44, "0 to 1.5 eV": 0.41}, "shares_at_the_fermi_level_percent": {"Rh 4d": 40, "Ge 4p": 26, "In 5p": 14, "Ge 4s": 8, "In 5s": 6, "the rest": 5}, "states_at_the_fermi_level_per_eV_per_atom_of_its_element": {"Rh 4d": 0.47, "In 5s": 0.075, "In 5p": 0.17, "Ge 4s": 0.091, "Ge 4p": 0.31}}, "ground_state": {"method": "r²SCAN", "program": "our DFT code", "energy_above_hull_meV_per_atom": 129, "magnetic_order": "none"}, "notes_on_the_results": {"notes": ["Within 1.5 eV of the Fermi level the density of states, per eV and atom and averaged over about 0.1 eV, is highest (0.80) at the lower end of that range. Within 1.5 eV of the Fermi level it is lowest (0.26) at the upper end of that range."]}, "run_times": {"this_property": ["Our DFT code, r²SCAN single point with density of states (9 atoms, 360 k-points, 2,178-point k-mesh for the density of states): 45 s on 16 vCPUs (Intel Xeon)."]}}